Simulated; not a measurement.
{"formula": "Sn2TeSe3", "space_group": "Pmn2_1", "property": "band gap", "method": {"name": "HSE06, without phonons or spin–orbit coupling, but for the values that name the coupling", "program": "dft", "known_error": "In our tests on 27 semiconductors to which it gave under 1 eV, HSE06 missed the measured gap by 0.2 eV on average."}, "notes": ["The change that spin–orbit coupling makes to the gap is from HSE06 made self-consistent with it.", "Coordinates of k are in the reciprocal axes of the conventional cell."], "caution": "Some of these results are doubtful; see the notes after them.", "structure": {"cell": {"a": 3.911, "b": 6.745, "c": 12.654}, "sites": [["Sn", "2a", 0, 0.0813, -0.001], ["Sn", "2a", 0, 0.4138, 0.5], ["Te", "2a", 0, 0.749, 0.3566], ["Se", "2a", 0, 0.0811, 0.623], ["Se", "2a", 0, 0.4149, 0.1229], ["Se", "2a", 0, 0.751, 0.8773]], "relaxed_in": "r²SCAN+rVV10", "starting_structure": "a calculated one from the Open Quantum Materials Database"}, "values": {"band_gap_eV": 0.29, "gap_type": "direct", "valence_top_at": "Γ", "conduction_bottom_at": "Γ", "least_direct_gap_eV": 0.29, "band_gap_with_spin_orbit_eV": 0.25, "gap_type_with_spin_orbit": "indirect", "least_direct_gap_with_spin_orbit_eV": 0.31}, "ground_state": {"method": "r²SCAN+rVV10", "program": "dft", "energy_above_hull_meV_per_atom": 30, "band_gap_eV": 0.0, "band_gap_with_spin_orbit_eV": 0.0, "magnetic_order": "none"}, "notes_on_the_results": {"notes": ["The conduction bands are as low at a point near k = (0.49, 0.5, 0), to within 0.01 eV.", "In so narrow a gap the coupling may have inverted the bands, which this calculation doesn't check.", "The remaining notes are on the crystal's structure and ground state.", "The ground state's bands, in r²SCAN+rVV10, touch or overlap only slightly, and that functional can close a real gap."]}, "run_times": {"this_property": ["HSE06 single point with band energies, 9 runs (12 atoms): from 22 s (18 k-points, bands at 7 k-points) to 3.0 min (48 k-points, bands at 4 k-points) on 16 vCPUs (AMD EPYC), summing to 8.4 min.", "HSE06+SOC single point with band energies, 3 runs (12 atoms, 30 k-points): from 4.2 min (bands at 2 k-points) to 7.0 min (bands at 7 k-points) on 16 vCPUs (AMD EPYC), summing to 18 min.", "Together these used 6.9 vCPU-hours."]}}